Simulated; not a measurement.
{"formula": "MgCr2S4", "space_group": "Fd-3m", "property": "surface energy and band edges", "of": {"face": "(1 1 0)", "terminations": ["S, with Cr at 0.18 Å beneath it as cut", "MgCrS2, with S at 1.62 Å beneath it as cut"]}, "method": {"name": "r²SCAN on a slab, with HSE06 for the band edges that are marked so", "program": "dft"}, "notes": ["The cut breaks 10.9 Cr–S (2.42 Å) and 2.7 Mg–S (2.43 Å) bonds per nm², for the two new faces together.", "The slab's two sides differ, so its energy and stress are their means, and any pair of numbers is in the order of the terminations.", "The slab is bare and stoichiometric. A learned potential (PET-OMat) chose its cut and starting positions, from which r²SCAN relaxed it, with its middle held.", "The remaining notes are on the crystal's structure and ground state.", "r²SCAN can choose the wrong magnetic order, or give one to a crystal that really has none."], "caution": "Some of these results are doubtful; see the notes after them.", "structure": {"origin_choice": 2, "cell": {"a": 10.179}, "sites": [["Mg", "8a", 0.125, 0.125, 0.125], ["Cr", "16d", 0.5, 0.5, 0.5], ["S", "32e", 0.2626, 0.2626, 0.2626]], "relaxed_in": "r²SCAN", "starting_structure": "a calculated one from the Materials Project", "slab": {"atoms": 70, "thickness_A": 18.0, "surface_cell": {"a": 7.2, "b": 10.18, "gamma": 90.0}}}, "values": {"mean_surface_energy_J_per_m2": null, "ionisation_energy_eV": null, "electron_affinity_eV": null}, "ground_state": {"method": "r²SCAN", "program": "dft", "energy_above_hull_meV_per_atom": 0, "magnetic_order": "ferromagnetic"}, "notes_on_the_results": {"notes": ["The slab, or the cell that it's set against, may not have kept the crystal's state of spins and orbitals, since the slab has under a quarter of that cell's gap. So its figures are unreliable, and none is given as a value.", "The remaining notes are on the crystal's structure and ground state.", "Without a U, the gap in r²SCAN of a compound with moments on an open d shell can be several times too narrow."], "on_the_method": {"known_error": "None applies, since it gives no value."}}, "run_times": {"this_property": ["The learned potential PET-OMat, first guess at the structure, which DFT may not use (14 atoms): 11 s on 4 vCPUs (AMD EPYC).", "The learned potential PET-OMat, screening and relaxations of candidate slabs, 4 runs: from 2.0 min (at most 96 atoms, 1 face) to 6.3 min (at most 96 atoms, 7 faces) on 16 vCPUs (AMD EPYC), summing to 16 min.", "r²SCAN single point, 21 runs (spin-polarised): from 16 s (28 atoms, 56 k-points) to 14 min (84 atoms, 32 k-points, cell with vacuum) on 16 vCPUs, summing to 67 min.", "r²SCAN single point, 7 runs (spin-polarised): from 7 s (14 atoms, 45 k-points) to 4.1 min (14 atoms, 832 k-points) on 4 vCPUs, summing to 9.0 min.", "r²SCAN single point (56 atoms, 40 k-points, spin-polarised, cell with vacuum): 7 s on one H100 GPU.", "r²SCAN single point (140 atoms, 24 k-points, spin-polarised, cell with vacuum): 17 min on 32 vCPUs (Intel Xeon).", "r²SCAN relaxation in a fixed cell, 7 runs (spin-polarised, cell with vacuum): from 61 s (42 atoms, 6 k-points, 6 steps) to 6.5 min (84 atoms, 18 k-points, 8 steps) on 16 vCPUs (Intel Xeon), summing to 23 min.", "r²SCAN relaxation in a fixed cell (56 atoms, 6 k-points, spin-polarised, cell with vacuum, 6 steps): 6 s on one H100 GPU.", "r²SCAN single point with band energies (84 atoms, 8 k-points, bands at 17 k-points, spin-polarised, cell with vacuum): 9.3 min on 16 vCPUs (Intel Xeon).", "r²SCAN single point with band energies (14 atoms, 3×3×3 k-mesh, bands at 1 k-point, spin-polarised): 4 s on 4 vCPUs (AMD EPYC).", "HSE06 single point with band energies (14 atoms, 3×3×3 k-mesh, bands at 2 k-points, spin-polarised): 29 s on 16 vCPUs (Intel Xeon).", "HSE06 single point, 3 runs (6 k-points, spin-polarised, cell with vacuum): from 8.5 min (42 atoms) to 15 min (56 atoms) on 16 vCPUs (Intel Xeon), summing to 37 min.", "Together these used 51 vCPU-hours and 13 s of an H100.", "These runs were for 6 cuts of its faces together."]}}